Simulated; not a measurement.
{"formula": "SnGeTe2", "space_group": "Pm", "property": "phonon spectrum", "method": {"name": "harmonic phonons by finite displacements in r²SCAN+rVV10", "program": "The DFT code for the forces and phonopy 4.13 for the dynamical matrices, with our own scripts for the force constants, their interpolation and the sums", "known_error": "In our tests of r²SCAN on insulators without moments, the highest optical frequency at Γ, without any longitudinal shift, was typically 1.3% from the measured one (91 crystals) and the entropy at 298 K 1.2% (62), with nine in ten within about 6 and 4%, but one soft polar mode was 30% too low. Those tests had phonopy's usual interpolation, and not this one, which hasn't been tested against measurement. It's least sure for the softest sound waves, which it can make too stiff or too soft, and so for the displacements, above all in layers, chains or molecules."}, "notes": ["The force constants are from frozen waves at 10 distinct wavevectors, on a superlattice that is at least 12 Å across.", "The sums over the modes are given whether or not the crystal survives to each temperature, and leave out anharmonicity and thermal expansion.", "An instability between the calculated wavevectors could be missed, as could a weak one to a uniform strain.", "The Debye temperature is that of a Debye spectrum with the same mean frequency, and can lie far from the usual one, which rests on the sound waves.", "Wavevectors q are in the reciprocal axes of the conventional cell.", "The values leave out spin–orbit coupling.", "The remaining notes are on the crystal's structure and ground state.", "With spin–orbit coupling a gap in r²SCAN+rVV10 is usually too narrow, so it needn't be nearer the real one than the gap without."], "caution": "Some of these results are doubtful; see the notes after them.", "values": {"has_imaginary_modes": false, "highest_frequency_cm-1": 164, "optical_frequencies_at_gamma_cm-1": [44, 45, 60, 79, 80, 92, 109, 115, 138], "frequencies_at_zone_boundary_cm-1": {"q = (0, 0, 1/2)": [28, 29, 38, 38, 61, 89, 90, 98, 100, 126, 136, 156], "q = (1/2, 1/2, 0)": [40, 45, 47, 52, 63, 69, 93, 94, 100, 100, 117, 132], "q = (1/2, 0, 0)": [40, 50, 50, 66, 77, 99, 109, 115, 123, 126, 138, 160], "q = (0, 1/2, 0)": [45, 55, 70, 74, 82, 100, 106, 117, 121, 130, 136, 151], "q = (1/2, 1/2, 1/2)": [49, 50, 62, 63, 68, 82, 102, 102, 106, 112, 127, 149], "q = (1/2, 0, 1/2)": [54, 54, 70, 80, 92, 101, 117, 124, 127, 131, 160, 164], "q = (0, 1/2, 1/2)": [62, 68, 79, 85, 90, 103, 120, 123, 124, 127, 158, 158]}, "dispersion_cm-1": {"(ζ, 0, 0)": {"ζ = 0": [0, 0, 0, 44, 45, 60, 79, 80, 92, 109, 115, 138], "ζ = 1/8*": [15, 19, 28, 47, 54, 61, 88, 89, 98, 110, 119, 141], "ζ = 1/4*": [27, 35, 47, 59, 60, 74, 102, 103, 112, 116, 127, 148], "ζ = 3/8*": [36, 46, 53, 62, 72, 92, 108, 112, 121, 122, 134, 156], "ζ = 1/2": [40, 50, 50, 66, 77, 99, 109, 115, 123, 126, 138, 160]}, "(0, ζ, 0)": {"ζ = 0": [0, 0, 0, 44, 45, 60, 79, 80, 92, 109, 115, 138], "ζ = 1/8*": [15, 22, 35, 51, 56, 62, 85, 94, 99, 110, 118, 138], "ζ = 1/4*": [30, 44, 59, 63, 68, 76, 98, 107, 111, 118, 127, 138], "ζ = 3/8*": [40, 57, 62, 75, 77, 93, 105, 115, 116, 127, 134, 146], "ζ = 1/2": [45, 55, 70, 74, 82, 100, 106, 117, 121, 130, 136, 151]}, "(0, 0, ζ)": {"ζ = 0": [0, 0, 0, 44, 45, 60, 79, 80, 92, 109, 115, 138], "ζ = 1/8*": [10, 11, 24, 43, 45, 65, 81, 84, 93, 110, 121, 139], "ζ = 1/4*": [19, 20, 41, 42, 46, 76, 85, 93, 95, 115, 130, 144], "ζ = 3/8*": [26, 26, 40, 41, 57, 85, 89, 97, 98, 123, 135, 152], "ζ = 1/2": [28, 29, 38, 38, 61, 89, 90, 98, 100, 126, 136, 156]}}, "density_of_states": {"bin_width_cm-1": 10, "percent_of_modes": [0, 0, 1, 3, 8, 11, 10, 7, 6, 6, 10, 13, 9, 4, 6, 4, 0]}, "mean_frequency_cm-1": 92, "mean_frequency_by_element_cm-1": {"Sn": 85, "Ge": 106, "Te": 89}, "debye_temperature_of_the_mean_frequency_K": 177, "widest_gap_cm-1": 0, "zero_point_energy_meV_per_atom": 17.1, "vibrational_free_energy_meV_per_atom": {"50 K": 16, "100 K": 7, "200 K": -24, "298 K": -68, "600 K": -247, "1000 K": -544}, "vibrational_entropy_J_per_K_mol_atoms": {"50 K": 9.2, "100 K": 21.9, "200 K": 37.8, "298 K": 47.5, "600 K": 64.7, "1000 K": 77.4}, "isochoric_heat_capacity_J_per_K_mol_atoms": {"50 K": 14.5, "100 K": 21.3, "200 K": 23.9, "298 K": 24.5, "600 K": 24.8, "1000 K": 24.9}, "isochoric_specific_heat_at_298_K_J_per_g_K": 0.219, "mean_on_site_force_constant_N_per_m": {"Sn": 56, "Ge": 55, "Te": 68}, "rms_displacement_along_one_axis_at_298_K_Å": {"Sn": 0.119, "Ge": 0.133, "Te": 0.115}, "rms_displacement_along_one_axis_at_0_K_Å": {"Sn": 0.044, "Ge": 0.052, "Te": 0.042}, "rms_displacement_by_axis_at_298_K_Å": {"Sn": {"a": 0.119, "b": 0.116, "c": 0.12}, "Ge": {"a": 0.133, "b": 0.138, "c": 0.128}, "Te": {"a": 0.118, "b": 0.112, "c": 0.115}}}, "structure": {"cell": {"a": 4.478, "b": 4.32, "c": 6.234, "beta": 92.43}, "sites": [["Sn", "1a", 0, 0, 0], ["Ge", "1b", 0.4589, 0.5, 0.5198], ["Te", "1a", 0.0429, 0, 0.4858], ["Te", "1b", 0.5253, 0.5, 0.9706]], "relaxed_in": "r²SCAN+rVV10", "starting_structure": "an ordered model of a disordered alloy, made by putting other elements into a structure from the Materials Project or the Crystallography Open Database and relaxing it with the learned potential PET-OMat"}, "ground_state": {"method": "r²SCAN+rVV10", "program": "dft", "energy_above_hull_meV_per_atom": 34, "magnetic_order": "none"}, "notes_on_the_results": {"notes": ["For the interpolation, each force constant is shared among its pair's periodic images, with weights that fall as the seventh power of their distance, and the shares are then adjusted to meet Born and Huang's conditions of rotational invariance and zero stress. That leaves the modes at the superlattice's own wavevectors as they were calculated.", "No Born charges could be had, so the LO–TO splitting is left out near Γ, and the top of each band of modes may be too low. So may the highest frequency, and any gap between the bands may be too wide or not be real.", "The zone's boundary is listed only where a wave doubles the cell. The softest mode there has 50% of its kinetic energy on Te, 35% on Sn and 16% on Ge, and moves the atoms mostly along b.", "The spectrum has no gap wider than 6 cm⁻¹.", "The dispersion's lines are in the reciprocal axes of the conventional cell, and run from Γ up to the wave that doubles the primitive cell. A point with * is interpolated, which is least sure for the lowest branches, and can make a real mode imaginary, or an imaginary one real. Without the LO–TO splitting, its longitudinal modes may be too low at ζ = 0, and any interpolated point is less sure.", "The remaining notes are on the crystal's structure and ground state.", "In r²SCAN+rVV10, a gap as narrow as this crystal's is often half the real one, or less."]}, "run_times": {"this_property": ["r²SCAN+rVV10 single point (4 atoms, 512 k-points): 28 s on 4 vCPUs (AMD EPYC).", "r²SCAN+rVV10 single point, 88 runs: from 8 s (4 atoms, 512 k-points) to 43 s (16 atoms, 128 k-points) on 16 vCPUs (AMD EPYC), summing to 29 min.", "phonopy, phonon spectrum and thermal properties from given force constants (4 atoms): 2 s on 4 vCPUs (AMD EPYC).", "phonopy, phonon spectrum and thermal properties from given force constants (4 atoms): 1 s on 1 vCPU (Intel Xeon).", "phonopy, phonon density of states from given force constants (4 atoms): 1 s on 1 vCPU (Intel Xeon).", "phonopy, phonon dispersion from given force constants (4 atoms): 1 s on 1 vCPU (Intel Xeon).", "Together these used 7.8 vCPU-hours."]}}